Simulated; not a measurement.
{"formula": "Y2FeSi4", "space_group": "Amm2", "property": "altermagnetism and spin splitting", "method": {"name": "r²SCAN", "program": "dft", "known_error": "Its classing of a given order agreed with a second analysis for all 137 antiferromagnets in our tests, so it is as sure as the calculated order and structure."}, "notes": ["In the calculated order, spins are opposed in all of the Fe–Fe pairs at 3.95 Å and in none at 4.10 Å. The real crystal's pattern can be another.", "The remaining notes are on the crystal's structure and ground state.", "r²SCAN puts the magnetic metals Cr, Fe and Co too low in energy beside many of their compounds, so one that has been made can seem unstable, most of all where that element is among its competing phases.", "r²SCAN can give a metal moments that are too large, or that the real one lacks, and can choose the wrong order."], "values": {"is_altermagnet": false, "largest_spin_moment_within_a_sphere_μB": 1.48}, "structure": {"cell": {"a": 3.947, "b": 4.1, "c": 15.674}, "sites": [["Y", "2a", 0, 0, 0], ["Y", "2b", 0.5, 0, 0.2084], ["Fe", "2a", 0, 0, 0.7963], ["Si", "2a", 0, 0, 0.358], ["Si", "2a", 0, 0, 0.6502], ["Si", "2b", 0.5, 0, 0.5561], ["Si", "2b", 0.5, 0, 0.8613]], "relaxed_in": "r²SCAN", "starting_structure": "a calculated one from the Alexandria database"}, "ground_state": {"method": "r²SCAN", "program": "dft", "energy_above_hull_meV_per_atom": 71, "magnetic_order": "antiferromagnetic"}, "notes_on_the_results": {"notes": ["It isn't an altermagnet, since a translation takes one spin's atoms to the other's, which makes the two spins' bands the same at every k-point. None of the orders that were searched is one."]}}